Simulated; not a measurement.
{"formula": "Be2(BO3)Br", "space_group": "R-3c", "property": "Bader charges", "method": {"name": "r²SCAN, with Bader's analysis of the density", "program": "our DFT code", "known_error": "In our tests on over 100 crystals, our DFT code's and VASP's mean charges of an element differed by 0.01 e in the median, and by about 0.3 e at most, in perchlorates, where our DFT code's match a calculation with all the electrons."}, "notes": ["A Bader charge is not an oxidation state: in a salt it's usually smaller, and in an alloy it also counts how the atoms share the space.", "Our own script averages the atoms' charges, and gives any maximum of the density on a bond between two like atoms of a non-metal or metalloid to those atoms.", "The remaining notes are on the crystal's structure and ground state.", "The gap in r²SCAN is typically 20 to 30% too narrow, by our tests."], "structure": {"cell": {"a": 4.438, "c": 33.021}, "sites": [["Be", "12c", 0, 0, 0.0698], ["B", "6a", 0, 0, 0.25], ["O", "18e", 0.309, 0, 0.25], ["Br", "6b", 0, 0, 0]], "relaxed_in": "r²SCAN", "starting_structure": "a calculated one, made by putting other elements into a structure from the Materials Project or the Crystallography Open Database and relaxing it with the learned potential PET-OMat"}, "values": {"mean_charges_e": {"Be": 1.76, "B": 2.44, "O": -1.71, "Br": -0.83}, "mean_basin_volumes_Å3": {"Be": 1.5, "B": 1.6, "O": 15.5, "Br": 42.8}}, "ground_state": {"method": "r²SCAN", "program": "our DFT code", "energy_above_hull_meV_per_atom": 0, "magnetic_order": "none"}, "run_times": {"this_property": ["Our DFT code, r²SCAN single point with Bader charges (14 atoms, 338 k-points): 25 s on 4 vCPUs (Intel Xeon)."]}}